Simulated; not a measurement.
{"formula": "BiOCl", "space_group": "P4/nmm", "property": "the optical frequencies, with the atoms that move in each", "method": {"name": "lattice dynamics at Γ, starting from the crystal as relaxed in r²SCAN", "program": "our DFT code", "run_in": "r²SCAN", "as_run": ["Our DFT code calculated the vibrations at Γ by perturbation theory in r²SCAN, for the relaxed crystal."], "in_general": "The harmonic frequencies at the zone centre of the primitive cell are calculated in the ground state's own method and magnetic order, for a metal or an insulator. They leave out the longitudinal shift, anharmonicity and the rest of the zone, so they can't show that a crystal is stable. Against 15 or more crystals' measurements, r²SCAN's and HSE06's highest frequency was typically 2 or 3% off, more if soft. Our DFT code gives the force constants, or VASP the forces on displaced atoms, from which our own scripts take them. The scripts impose the crystal's symmetry and the acoustic sum rule, and find the modes."}, "notes": ["Our DFT code calculated the vibrations at Γ by perturbation theory in r²SCAN, for the relaxed crystal."], "structure": {"origin_choice": 2, "cell": {"a": 3.894, "c": 7.581}, "sites": [["Bi", "2c", 0.25, 0.25, 0.1657], ["O", "2a", 0.75, 0.25, 0], ["Cl", "2c", 0.25, 0.25, 0.6555]], "relaxed_in": "r²SCAN", "starting_structure": "a measured one from the Crystallography Open Database"}, "values": {"lowest_optical_vibration_at_Γ_in_cm⁻¹": 66, "highest_vibration_at_Γ_without_the_longitudinal_shift_in_cm⁻¹": 487}, "notes_on_the_results": {"notes": ["Optical vibrations at Γ in cm⁻¹, each with the element that has the largest share of its kinetic energy: 66 (×2, 100% Bi), 77 (×2, 79% Cl), 133 (84% Cl), 135 (×2, 99% Cl), 144 (71% Bi), 197 (71% Cl), 285 (×2, 90% O), 399 (100% O), 448 (×2, 100% O), 487 (94% O). In a polar crystal these are the transverse frequencies.", "Each element's frequency in cm⁻¹, if one of its atoms moved in every primitive cell, all in step, with the other atoms held, as a root mean square over sites and directions: Bi 95, O 393 and Cl 137. That leaves out the forces between an atom and its own copies, the nearest 3.9 Å away, so an atom that moved alone could be far faster. The root mean square of all the frequencies at Γ, with the three acoustic ones as zero, is 247 cm⁻¹."]}, "run_times": {"this_calculation": ["Our DFT code, r²SCAN DFPT Γ-point phonons with their ground state (6 atoms, 72 k-points): 51 s on 4 vCPUs (Intel Xeon)."]}}